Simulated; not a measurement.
{"formula": "Ba4Mg3Zn", "space_group": "Pmm2", "property": "plasma frequency and Fermi velocity", "method": {"name": "r²SCAN", "program": "The DFT code and BoltzTraP2 26.3.1", "known_error": "In our tests on 28 metals, its plasma frequencies missed the measured ones by 13% in the median and were mostly too high, most of all in the magnets Fe and FeSn, at 1.7 and 2.6 times the measured."}, "notes": ["BoltzTraP2 interpolated the bands from 720 irreducible k-points. The sums over the Fermi surface are at 300 K, without spin–orbit coupling. The plasma frequency is Drude's, unscreened. All electrons are taken to have one mean free path λ, which isn't calculated. Correlations that make electrons heavier are left out.", "These are the figures of the magnetic order that is given, and can change much with that order.", "The remaining notes are on the crystal's structure and ground state.", "r²SCAN can give a metal moments that are too large, or that the real one lacks, and can choose the wrong order."], "caution": "The crystal's structure or ground state is in some doubt; see the notes after the results.", "structure": {"cell": {"a": 4.96, "b": 5.339, "c": 13.018}, "sites": [["Ba", "1a", 0, 0, 0], ["Ba", "1b", 0, 0.5, 0.273], ["Ba", "1c", 0.5, 0, 0.4957], ["Ba", "1d", 0.5, 0.5, 0.8041], ["Mg", "1a", 0, 0, 0.7077], ["Mg", "1b", 0, 0.5, 0.5867], ["Mg", "1c", 0.5, 0, 0.1948], ["Zn", "1d", 0.5, 0.5, 0.0885]], "relaxed_in": "r²SCAN", "starting_structure": "a calculated one from the Alexandria database"}, "values": {"plasma_frequency_eV": 2.29, "rms_fermi_velocity_1e5_m_per_s": 3.21, "resistivity_times_mean_free_path_1e-16_ohm_m2": 33.1, "lowest_plasma_frequency_eV": 1.25, "highest_plasma_frequency_eV": 2.92, "resistivity_times_mean_free_path_along_best_axis_1e-16_ohm_m2": 20.4, "resistivity_times_mean_free_path_along_worst_axis_1e-16_ohm_m2": 114, "spin_polarisation_of_current_percent": -4}, "ground_state": {"method": "r²SCAN", "program": "dft", "energy_above_hull_meV_per_atom": 79, "magnetic_order": "ferromagnetic", "kind_of_order_is_decided_in_this_method": false}, "notes_on_the_results": {"notes": ["The plasma frequency is 2.92 eV along a, 2.39 along b and 1.25 along c, with a root mean square of 2.29.", "The resistivity times λ is 20.4 × 10⁻¹⁶ Ω m² along a, 30.4 along b and 114 along c, with a harmonic mean of 33.1.", "The mean plasma frequency is 1.59 eV for the majority spin and 1.66 eV for the minority spin, which add in squares. In these sums the two spins have 0.54 and 0.30 states per eV and atom, with root-mean-square velocities of 2.77 and 3.88 × 10⁵ m/s. With one relaxation time, the current's spin polarisation is 4%, in favour of the minority spin.", "The remaining notes are on the crystal's structure and ground state.", "Another structure of this formula, one from Alexandria in space group P4/mmm, lies 41 meV per atom below the crystal.", "The magnetic order is undecided, since a rougher run with opposed spins, which are slight within the atomic spheres, ended near or below parallel spins and wasn't followed up."]}, "run_times": {"this_property": ["r²SCAN single point with band energies, 7 runs (8 atoms, 240 k-points, spin-polarised): from 41 s (bands at 120 k-points) to 2.5 min (bands at 320 k-points) on 16 vCPUs, summing to 9.7 min.", "BoltzTraP2, band interpolation and Boltzmann transport, 4 runs (8 atoms): from 4 s (17 bands, 54 irreducible k-points) to 7 s (18 bands, 720 irreducible k-points) on 4 vCPUs (Intel Xeon), summing to 19 s.", "Together these used 2.6 vCPU-hours."]}}